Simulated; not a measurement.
{"formula": "IrIn2Ga", "space_group": "I4_1/amd", "property": "spin–orbit splittings at the band edges", "method": {"name": "r²SCAN with spin–orbit coupling", "program": "dft", "known_error": "In our tests on 11 semiconductors with no atom heavier than tellurium, r²SCAN's split-off energies were typically 5% under the measured ones (in Carrier and Wei, arXiv:cond-mat/0403409), while its gaps are usually too narrow, and its spin splittings have had only one test against measurement (Sakano et al., arXiv:1205.3005)."}, "notes": ["The bands, and so the gap, were made self-consistent with spin–orbit coupling, with no atom moved.", "The crystal has an inversion, which with time reversal keeps every level twofold, so no band's spins are split.", "Coordinates of k are in the reciprocal axes of the conventional cell.", "The remaining notes are on the crystal's structure and ground state.", "In an intermetallic compound, boride, carbide or silicide of a transition metal, the gap in r²SCAN can be too wide as well as too narrow."], "values": {"r²SCAN_gap_without_the_coupling_eV": 0.42, "r²SCAN_gap_with_the_coupling_eV": 0.48, "valence_top_at": "near k = (1, 0, 0.28)", "conduction_bottom_at": "Γ", "valence_spin_splitting_meV": 0, "valence_spin_splitting_coefficient_α_eV_Å": 0, "conduction_spin_splitting_meV": 0, "conduction_spin_splitting_coefficient_α_eV_Å": 0}, "structure": {"origin_choice": 2, "cell": {"a": 10.023, "c": 4.784}, "sites": [["Ir", "4a", 0, 0.75, 0.125], ["In", "8c", 0, 0, 0], ["Ga", "4b", 0, 0.25, 0.375]], "relaxed_in": "r²SCAN", "starting_structure": "a calculated one from the Alexandria database"}, "ground_state": {"method": "r²SCAN", "program": "dft", "energy_above_hull_meV_per_atom": 83, "magnetic_order": "none"}, "notes_on_the_results": {"notes": ["Without the coupling, neither edge is a threefold level that lies clear of the other bands, so no split-off energy is given."]}, "run_times": {"this_property": ["r²SCAN+SOC single point with band energies (8 atoms, 81 k-points, with a search for the band edges over many further k-points): 9 s on 16 vCPUs (AMD EPYC)."]}}